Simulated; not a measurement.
{"formula": "Co5Ni2", "space_group": "C2/m", "property": "surface energy and work function", "of": {"face": "(1 1 2)", "termination": "Co5Ni2, with Co5Ni2 at 2.01 Å beneath it as cut"}, "method": {"name": "r²SCAN on a slab", "program": "dft", "known_error": "In our r²SCAN tests on four faces of Fe and Ni, work functions were 0.25 to 1.0 eV too low, and Fe's mean surface energy matched measurement; other magnets' are untested."}, "notes": ["The slab was started in the crystal's magnetic order, and no other was tried at the face.", "The surface stress is rough: in our test on one face of a metal, it went from 0.8 to 1.9 N/m with the mesh and the thickness.", "The moments are sizes, for each element's outermost atoms, however deep those lie. Each is within a sphere whose radius is about 0.4 of its atom's shortest bond, so a change in that bond at the face changes the value by that alone.", "The cut breaks 27.0 Co–Co (2.45 to 2.49 Å), 27.0 Co–Ni (2.46 to 2.49 Å) and 2.7 Ni–Ni (2.43 Å) bonds per nm², for the two new faces together.", "The slab is bare and stoichiometric. A learned potential (PET-OMat) chose its cut and starting positions, from which r²SCAN relaxed it. A reconstruction may have been missed, and no other thickness was tried.", "The remaining notes are on the crystal's structure and ground state.", "r²SCAN puts the magnetic metals Cr, Fe and Co too low in energy beside many of their compounds, so one that has been made can seem unstable, most of all where that element is among its competing phases.", "r²SCAN can give a metal moments that are too large, or that the real one lacks, and can choose the wrong order."], "structure": {"cell": {"a": 7.764, "b": 3.535, "c": 5.5, "beta": 98.59}, "sites": [["Co", "2a", 0, 0, 0], ["Co", "4i", 0.1433, 0, 0.4281], ["Co", "4i", 0.2862, 0, 0.8569], ["Ni", "4i", 0.4287, 0, 0.2873]], "relaxed_in": "r²SCAN", "starting_structure": "a calculated one from the Alexandria database", "slab": {"atoms": 42, "thickness_A": 12.1, "surface_cell": {"a": 4.27, "b": 8.93, "gamma": 103.5}}}, "values": {"surface_energy_J_per_m2": 2.28, "work_function_eV": 4.98, "tensile_surface_stress_averaged_over_directions_N_per_m": 2.2, "outer_atoms_move_out_from_slab_middle_A": {"Ni": -0.02, "Co": -0.06}, "moment_within_spheres_of_topmost_atoms_μB": {"Ni": 0.81, "Co": 2.02}, "their_moment_within_spheres_in_the_crystal_μB": {"Ni": 0.72, "Co": 1.97}}, "ground_state": {"method": "r²SCAN", "program": "dft", "energy_above_hull_meV_per_atom": 24, "magnetic_order": "ferromagnetic"}, "run_times": {"this_property": ["The learned potential PET-OMat, first guess at the structure, which DFT may not use (7 atoms): 8 s on 4 vCPUs (Intel Xeon).", "The learned potential PET-OMat, screening and relaxations of candidate slabs, 3 runs (at most 96 atoms): from 26 s (1 face) to 2.4 min (17 faces) on 16 vCPUs (AMD EPYC), summing to 3.3 min.", "r²SCAN relaxation in a fixed cell, 4 runs (spin-polarised, cell with vacuum): from 46 s (14 atoms, 121 k-points, 5 steps) to 3.5 min (42 atoms, 42 k-points, 5 steps) on 16 vCPUs (Intel Xeon), summing to 9.6 min.", "r²SCAN single point, 8 runs (spin-polarised): from 51 s (14 atoms, 256 k-points, cell with vacuum) to 5.8 min (42 atoms, 80 k-points, cell with vacuum) on 16 vCPUs, summing to 16 min.", "Together these used 7.6 vCPU-hours.", "These runs were for 4 cuts of its faces together."]}}